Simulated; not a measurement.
{"formula": "CaS", "space_group": "Fm-3m", "property": "relaxed structure and ground state", "method": {"name": "PBEsol", "program": "dft", "in_general": "The crystal is relaxed with density functional theory in a plane-wave PAW code, using PBEsol, a GGA functional, with spin. DFT starts from a learned potential's guess (PET-MAD or PET-OMat) where that lies near the starting structure, and from the starting structure too where the guess goes far. A few collinear magnetic orders are tried wherever a moment survives, and the relaxation keeps the starting symmetry unless such an order lowers it. All this is at 0 K, for perfectly ordered crystals, without zero-point energy, spin–orbit coupling, a Hubbard U or long-range dispersion forces."}, "values": {"volume_Å3_per_atom": 22.35, "density_g_per_cm3": 2.68, "formation_energy_eV_per_atom": -2.215, "band_gap_eV": 2.16, "least_direct_gap_eV": 3.0, "magnetic_order": "none"}, "structure": {"cell": {"a": 5.633}, "sites": [["Ca", "4a", 0, 0, 0], ["S", "4b", 0.5, 0.5, 0.5]], "relaxed_in": "PBEsol", "starting_structure": "a measured one from the Crystallography Open Database", "before_relaxation": {"space_group": "Fm-3m", "cell": {"a": 5.69}, "sites": [["Ca", "4a", 0, 0, 0], ["S", "4b", 0.5, 0.5, 0.5]]}}, "measured": ["Measured at an unlisted temperature: a = 5.690 Å (Wyckoff, Crystal Structures, volume 1, 1963; COD 9008606). The relaxed volume is 3.0% smaller."], "notes_on_the_results": {"notes": ["Relaxed CaS: space group Fm-3m, 2 atoms in the primitive cell, 22.35 Å³ per atom, 2.68 g/cm³", "Neighbours: Ca has 6 S at 2.82 Å [CaS₆ octahedron]. S has 6 Ca at 2.82 Å. The shortest Ca–Ca distance is 3.98 Å.", "Formation energy: −2.215 eV per atom, from fcc Ca (space group Fm-3m) and orthorhombic S₈ (space group Fddd).", "Magnetism: no moments survive from a start with parallel spins.", "Band gap (PBEsol): 2.16 eV, indirect, from Γ to X. The least direct gap is 3.00 eV, at X."]}, "run_times": {"this_calculation": ["PBEsol single point, 2 runs (2 atoms): 1 s (6×6×6 k-mesh, spin-polarised) and 1 s (1,024 k-points) on 4 vCPUs.", "PBEsol relaxation (2 atoms, 6×6×6 k-mesh, 5 steps): 1 s on 4 vCPUs (Intel Xeon).", "PBEsol single point with band energies, 3 runs (2 atoms, 6×6×6 k-mesh): from 1 s (bands at 68 k-points) to 1 s (bands at 6 k-points) on 4 vCPUs (AMD EPYC), summing to 3 s.", "Together these used 24 vCPU-seconds."]}}